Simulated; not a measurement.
{"formula": "K3LiPtO4", "space_group": "C2/c", "property": "refractive index and optical absorption", "method": {"name": "r²SCAN by independent particles, moved to HSE06's gap, without excitons, local fields, phonons or spin–orbit coupling", "program": "dft", "known_error": "We have no test on magnets, and in our tests on 54 other crystals with direct gaps over 1.2 eV, it missed the refractive index measured below the gap by 3% on average."}, "notes": ["Spin–orbit coupling, which is left out, may change the gap and this spectrum.", "The onsets share the error of HSE06's gap. In our one test on a magnet of a 4d or 5d metal HSE06's gap was about 2 eV wider than the measured one, and in 44 magnetic insulators of 3d metals it missed by 0.7 eV on average.", "Coordinates of k are in the reciprocal axes of the conventional cell.", "The remaining notes are on the crystal's structure and ground state.", "The magnetic orders were compared without spin–orbit coupling, which is strong on Pt, and can change which is lowest.", "r²SCAN can choose the wrong magnetic order, or give one to a crystal that really has none."], "caution": "Some of these results are doubtful; see the notes after them.", "values": {"refractive_index_at_long_wavelengths": 2.03, "electronic_permittivity": 4.12, "refractive_index_at_589_nm": 2.14, "refractive_index_at_589_nm_by_polarisation": {"along b": 1.91, "at 10° from c": 2.01, "at 24° from a": 2.47}, "birefringence_at_long_wavelengths": 0.357, "birefringence_at_589_nm": 0.556, "abbe_number": null, "onset_of_direct_absorption_at_1_per_μm_eV": 1.53, "onset_above_band_gap_eV": 0.0, "onset_of_direct_absorption_at_10_per_μm_eV": 1.8, "direct_absorption_at_589_nm_per_μm": 0.043, "efficiency_of_an_ideal_solar_cell_0.5_μm_thick_by_direct_absorption_percent": 24.2}, "structure": {"cell": {"a": 10.662, "b": 9.626, "c": 5.852, "beta": 104.22}, "sites": [["K", "4e", 0, 0.092, 0.25], ["K", "8f", 0.1595, 0.4073, 0.4837], ["Li", "4e", 0, 0.7728, 0.25], ["Pt", "4c", 0.25, 0.25, 0], ["O", "8f", 0.0909, 0.3262, 0.0272], ["O", "8f", 0.1541, 0.139, 0.7258]], "relaxed_in": "r²SCAN", "starting_structure": "a calculated one from the Open Quantum Materials Database"}, "ground_state": {"method": "r²SCAN", "program": "dft", "energy_above_hull_meV_per_atom": 0, "magnetic_order": "antiferromagnetic"}, "notes_on_the_results": {"notes": ["Every transition is moved up by 1.22 eV, which makes the least direct gap 1.53 eV, as in HSE06. That is also its band gap.", "The transition across r²SCAN's least direct gap, at the zone-boundary point k = (0.5, 0.5, −0.5), is forbidden or nearly so: its Kane energy 2|p|²/m is under 0.01 eV. No transition at that point up to 3.0 eV higher has a mean Kane energy of 1 eV.", "Some polarisation reaches 1 per μm at 1.53 eV, and at 1.75 eV all of them do, a spread of 0.22 eV. The first polarisation lies along b and the last at 11° from c, 90° apart. In between, the strongest absorption falls back to 0.38 per μm, at 1.72 eV.", "Up to 9 eV, the mean ε₂, smoothed by 0.1 eV, has 7 peaks, of which the lowest in energy and the most prominent are 1.3 at 1.8 eV, 6.2 at 3.2 eV, 4.7 at 4.2 eV and 6.1 at 6.9 eV.", "Light of 589 nm lies above the direct gap, so the index there is the real part of a complex one, which we haven't tested and which can change fast with the wavelength. The mean index rises by 0.3237 from 656 to 486 nm, for an Abbe number of 3.6, which doesn't count, since the crystal absorbs at or near those wavelengths.", "Sunlight (AM1.5G) offers 28.0 mA/cm² above the band gap of 1.53 eV, of which a film 500 nm thick on a mirror, with no reflection at its front, absorbs 21.4. With only the radiative loss of a perfect absorber with that gap, a film's efficiency would be 24.2%. That is as uncertain as the absorption near the edge.", "The shift exceeds the gap that it corrects, so the strength of the absorption near the edge is uncertain. Where that absorption is strong, the index is uncertain too, even at long wavelengths. In a magnet one shift for all transitions is crude, and those within an ion's own shell, which colour many such crystals, are missing. If p, d or f levels of Pt form a band edge, spin–orbit coupling mixes them, which can brighten a weak or forbidden transition, though not one that parity forbids, and can shrink the spread between polarisations.", "HSE06 can hold up moments and open a false gap in a compound of a 4d or 5d metal that is really a metal, as many ruthenates and molybdates are.", "The remaining notes are on the crystal's structure and ground state.", "Without a U, the gap in r²SCAN of a compound with moments on an open d shell can be several times too narrow."]}, "run_times": {"this_property": ["HSE06 single point with band energies (18 atoms, 30 k-points, bands at 5 k-points, spin-polarised): 56 s on 16 vCPUs (Intel Xeon).", "r²SCAN single point with independent-particle optics (18 atoms, 144 k-points, 142 bands, k·p interpolation between the k-points, spin-polarised): 75 s on 16 vCPUs (AMD EPYC).", "r²SCAN single point with independent-particle optics (18 atoms, 144 k-points, 1 k-point for the optics, 32 empty bands, spin-polarised): 69 s on 16 vCPUs (Intel Xeon).", "Together these used 53 vCPU-minutes."]}}